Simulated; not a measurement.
{"formula": "SrNb2O4", "space_group": "Pbcm", "property": "point defect", "of": {"defect": "O vacancy", "site": ["O", "4d", 0.4876, 0.6461, 0.25]}, "method": {"name": "DD-RSH-CAM supercell at one k-point, with the atoms held where r²SCAN left them after a search in PBEsol, and corrected for its size", "program": "VASP 6.6.1, with our DFT code for the band gap and the permittivities, and pydefect 0.10.1 for the correction", "known_error": "Seven anion vacancies' levels were 0.2 eV from measured ones on average."}, "notes": ["VASP then ran DD-RSH-CAM on three of the defect's structures and on the perfect cell, with the atoms held. Those are the states that were stable in r²SCAN or might become so, and the hybrid hasn't tested any other charge. The valence-band top is the perfect cell's highest level, moved by r²SCAN's step from its k-point to the true top, and the gap of 2.1 eV is DD-RSH-CAM's by our DFT code. DD-RSH-CAM's share of exact exchange falls from 100% at short range to 13% at long range, which is the inverse of the crystal's electronic permittivity, and is half way between at 0.3 Å. Where a band edge is made of d levels whose shell isn't full, DD-RSH-CAM's gap can be far too wide: by 1 to 3 eV in the monoxides from MnO to NiO (Liu et al., 2020, J. Phys.: Condens. Matter 32, 015502). In our tests it is 0.7 eV too wide in TiO₂, whose shell is empty, and in LiCoO₂, whose cobalt has no moment, it is 6.5 eV where HSE06 gives 4.2.", "The remaining notes are on the crystal's structure and ground state.", "The gap in r²SCAN is typically 20 to 30% too narrow, by our tests."], "values": {"host_band_gap_eV": 2.06, "stable_charges": [0, -1], "transition_levels": [{"charges": "0/-1", "above_valence_band_eV": 1.6, "below_conduction_band_eV": 0.45}]}, "structure": {"cell": {"a": 5.092, "b": 12.537, "c": 5.879}, "sites": [["Sr", "4d", 0.1987, 0.0036, 0.25], ["Nb", "4c", 0.3454, 0.25, 0], ["Nb", "4d", 0.1572, 0.7472, 0.25], ["O", "4d", 0.4876, 0.6461, 0.25], ["O", "4d", 0.4886, 0.8507, 0.25], ["O", "8e", 0.0093, 0.1445, 0.5044]], "relaxed_in": "r²SCAN", "starting_structure": "a calculated one from the Materials Project"}, "ground_state": {"method": "r²SCAN", "program": "our DFT code", "energy_above_hull_meV_per_atom": 0, "magnetic_order": "none"}, "notes_on_the_results": {"notes": ["Charges from +2 to −2 were calculated, in a supercell of 112 atoms whose images lie 11.8 Å apart. There, at one mean-value k-point, away from Γ, VASP relaxed 13 defect structures with PBEsol, and then, with r²SCAN, the best at each charge that the defect held. A relaxation stops, often at its first step in the second functional, once it is predicted to gain under 4 meV more in the first or 8 meV in the second, and that gain is counted. One that runs out of steps may have up to 50 meV left. The size correction (after Kumagai and Oba) uses a static permittivity of 8.0 to 14.1 by axis. Of three sites it is on the one that is lowest at a charge of 0, by 0.05 and 0.28 eV in PBEsol. Its other charges were started only there, and on another site its levels may differ.", "As the Fermi level rises through the gap, the defect's charge goes from 0 to −1. (0/−1) lies 1.60 eV above the valence-band top and 0.45 eV below the conduction-band bottom. No positive state was found to be stable in the gap.", "Counting from the valence-band top, the study from r²SCAN's energies, in HSE06's gap of 1.9 eV, has (0/−1) at 1.37 eV; (−1/−2) at 1.87 eV. That puts (0/−1) 0.52 eV and (−1/−2) 0.02 eV below HSE06's conduction-band bottom.", "At a charge of 0, its 3 nearest Nb (at first 2.11 to 2.14 Å away) move by under 0.05 Å on average, its nearest Sr (at first 2.40 Å away) moves by under 0.05 Å on average, and its nearest O (at first 2.57 Å away) moves by under 0.05 Å on average. At a charge of −1, with one unpaired electron and 44% of the atoms' spin on one Nb, its 3 nearest Nb (at first 2.11 to 2.14 Å away) move by under 0.05 Å on average, its nearest Sr (at first 2.40 Å away) moves about 0.1 Å inwards, and its nearest O (at first 2.57 Å away) moves by under 0.05 Å on average."]}, "run_times": {"this_property": ["Our DFT code, r²SCAN DFPT permittivity and Born charges with their ground state (28 atoms, 48 k-points, further k-points of its own for the field's response): 58 s on 16 vCPUs (AMD EPYC).", "Our DFT code, RPA@r²SCAN dielectric matrix at one q-point with its ground state (28 atoms, 2 k-points, 1,565 empty bands, 150 eV screening cutoff): 53 s on 16 vCPUs (AMD EPYC).", "Our DFT code, DD-RSH-CAM single point (28 atoms, 64 k-points): 3.8 min on 32 vCPUs (AMD EPYC).", "Our DFT code, DD-RSH-CAM's screened stand-in single point with band energies (28 atoms, 64 k-points, bands at 3 k-points): 3.8 min on 32 vCPUs (AMD EPYC).", "Our DFT code, r²SCAN single point (28 atoms, 24 k-points): 16 s on 4 vCPUs (Intel Xeon 6975P-C).", "Our DFT code, HSE06 single point with band energies (28 atoms, 64 k-points, bands at 3 k-points): 2.8 min on 32 vCPUs (AMD EPYC).", "Our DFT code, r²SCAN single point with band energies (28 atoms, 64 k-points, bands at 4 k-points): 27 s on 4 vCPUs (AMD EPYC).", "Our DFT code, r²SCAN DFPT Γ-point phonons, permittivity and Born charges with their ground state (28 atoms, 48 k-points, further k-points of its own for the field's response): 2.4 min on 16 vCPUs (AMD EPYC).", "pydefect, finite-size charge corrections, 13 runs: 2 to 5 s each on 4 vCPUs, summing to 46 s.", "Its runs, timed or not, include those on the perfect crystal, and the semilocal search for the defect's structures."]}}